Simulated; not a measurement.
{"formula": "Cs4Pu3Si4O17", "space_group": "P1", "property": "orbital make-up of the electronic states", "method": {"name": "r²SCAN+U (U = 1 eV on Pu), with Löwdin's projections of the states", "program": "dft", "known_error": "We haven't tested it with a U on an f shell, and without a U another choice of orbitals often changes a share by 10 to 60% of itself, and typically moves a centre by 0.1 eV, or by 0.3 for an early metal's d and 0.7 for a metal's p."}, "notes": ["The DFT code projects the states on free atoms' orbitals, made orthogonal by Löwdin's method, and our own script averages over energy, so counts and shares are approximate.", "A shell's centre is the mean energy of the middle 80% of its filled states, over all its element's atoms, and its marks are the means around their 10% and 90% points. Its count includes its share of the bonds, so a formally empty shell has one too.", "What a shell has below the lowest energy that is counted, as in the 2s bands of N, O and F, is left out, so its count can be short.", "Energies are from the valence-band top, and states are counted down to −12 eV, or −17 for Cs 5p. A shell may have gaps between its marks, so its centre is a mean and needn't be a level. Weight in a distant band can pull a mark far out, and the centre too.", "The U lowers the filled states of the shell that it acts on and raises the empty ones, so these figures depend on its size.", "In reality the 5f states of Pu are much changed by spin–orbit coupling and by correlation, which are left out, so their figures are only a rough guide.", "The shares of the highest filled and the lowest empty state are means over any states that are degenerate with them. Those within 0.3 eV can differ, since a flatter band nearby can outweigh that state.", "The rest of the states lies in shells that aren't named, such as most elements' outer s, or in no orbital, as between the atoms. Most metals' empty p shells aren't projected on, so their neighbours' counts and shares take in part of that weight.", "The empty d shell of Cs isn't projected on, so the other atoms' shares take in part of that weight.", "The d shell of Pu is wide enough to take in part of the neighbours' states, so its weight in the filled states can be too high.", "These states are calculated without spin–orbit coupling, which would split Cs 5p.", "The remaining notes are on the crystal's structure and ground state.", "With spin–orbit coupling a gap in r²SCAN+U is usually too narrow, so it needn't be nearer the real one than the gap without.", "r²SCAN+U can choose the wrong magnetic order, or give one to a crystal that really has none.", "With a U, an order of the f orbitals can distort a crystal far more than it really does."], "caution": "The crystal's structure or ground state is in some doubt; see the notes after the results.", "structure": {"cell": {"a": 6.929, "b": 6.931, "c": 11.819, "alpha": 75.04, "beta": 75.11, "gamma": 65.78}, "sites": [["Cs", "1a", 0, 0, 0], ["Cs", "1a", 0.0303, 0.0261, 0.4021], ["Cs", "1a", 0.6693, 0.6653, 0.4359], ["Cs", "1a", 0.7034, 0.6995, 0.839], ["Pu", "1a", 0.3001, 0.299, 0.6064], ["Pu", "1a", 0.3513, 0.3492, 0.9199], ["Pu", "1a", 0.4005, 0.3993, 0.2296], ["Si", "1a", 0.2191, 0.8025, 0.6869], ["Si", "1a", 0.4832, 0.8948, 0.1527], ["Si", "1a", 0.8043, 0.2164, 0.687], ["Si", "1a", 0.8968, 0.4805, 0.1525], ["O", "1a", 0.0253, 0.4285, 0.0213], ["O", "1a", 0.0582, 0.4536, 0.2386], ["O", "1a", 0.2424, 0.641, 0.6023], ["O", "1a", 0.2587, 0.2599, 0.8011], ["O", "1a", 0.2752, 0.6749, 0.8182], ["O", "1a", 0.3389, 0.7486, 0.2148], ["O", "1a", 0.3534, 0.3621, 0.4053], ["O", "1a", 0.3617, 0.9497, 0.6224], ["O", "1a", 0.4304, 0.0236, 0.0213], ["O", "1a", 0.4487, 0.4412, 0.0474], ["O", "1a", 0.4578, 0.056, 0.2385], ["O", "1a", 0.6427, 0.2394, 0.6022], ["O", "1a", 0.6773, 0.2717, 0.8182], ["O", "1a", 0.7373, 0.7348, 0.1335], ["O", "1a", 0.7498, 0.3368, 0.215], ["O", "1a", 0.9511, 0.3595, 0.6225], ["O", "1a", 0.9652, 0.9626, 0.7082]], "relaxed_in": "r²SCAN+U (U = 1 eV on Pu)", "starting_structure": "a guess, made by putting other elements into another crystal's structure, and relaxing or resizing it with learned potentials"}, "values": {"filled_shells": {"Cs 5p": {"electrons_per_atom": 5.9, "centre_eV": -6.85, "lower_mark_eV": -7.3, "upper_mark_eV": -5.8}, "Pu 6d": {"electrons_per_atom": 1.5, "centre_eV": -3.53, "lower_mark_eV": -5.9, "upper_mark_eV": -1.9}, "Pu 5f": {"electrons_per_atom": 4.6, "centre_eV": -1.7, "lower_mark_eV": -3.3, "upper_mark_eV": -0.3}, "Si 3p": {"electrons_per_atom": 0.9, "centre_eV": -4.43, "lower_mark_eV": -7.0, "upper_mark_eV": -2.2}, "O 2p": {"electrons_per_atom": 4.9, "centre_eV": -2.68, "lower_mark_eV": -5.4, "upper_mark_eV": -1.0}}, "shares_within_0.3_eV_of_the_valence_band_top_percent": {"Pu 5f": 58, "O 2p": 37, "Pu 6d": 1, "the rest": 3}, "shares_within_0.3_eV_of_the_conduction_band_bottom_percent": {"Pu 5f": 87, "O 2p": 8, "Pu 6d": 1, "the rest": 4}, "shares_of_the_highest_filled_state_percent": {"Pu 5f": 55, "O 2p": 41, "Pu 6d": 1, "the rest": 3}, "shares_of_the_lowest_empty_state_percent": {"Pu 5f": 79, "O 2p": 12, "Pu 6d": 2, "the rest": 7}, "other_spins_edge_below_the_valence_band_top_eV": 0.69, "other_spins_edge_above_the_conduction_band_bottom_eV": 0.71, "top_and_bottom_have_opposite_spins": false}, "ground_state": {"method": "r²SCAN+U", "program": "dft", "energy_above_hull_meV_per_atom": 16, "magnetic_order": "ferromagnetic", "kind_of_order_is_decided_in_this_method": false}, "notes_on_the_results": {"notes": ["The highest energy at which Cs 5p holds most of the states is −6.51 eV, and the next band begins 0.30 eV above that.", "The remaining notes are on the crystal's structure and ground state.", "The crystal's structure is within 0.1 Å of space group Cm.", "The crystal's relaxation began in space group C2/m with 28 atoms in the primitive cell, and didn't keep that symmetry.", "The ground state's moments on plutonium are the spins alone, without the orbital moments that spin–orbit coupling brings. The real moments on plutonium, and their order, may be quite different, or they may vanish.", "The electrons with a U may settle in several states, and this is the lowest that a search found in this cell."]}, "run_times": {"this_property": ["r²SCAN+U single point with density of states (28 atoms, 48 k-points, 405-point k-mesh for the density of states, spin-polarised): 14 min on 16 vCPUs (Intel Xeon)."]}}